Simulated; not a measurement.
{"property": "binding energies and charge levels of a defect pair", "host": "monoclinic HfO₂", "formula": "HfO2", "space_group": "P2_1/c", "defect": "Sn on a site of Hf next to Y on a site of Hf", "symbol": "Sn_Hf–Y_Hf", "method": "The defects' values and the gaps are calculated by DFT, and not measured. The main ones are the hybrid HSE06's, with PBE0's and r²SCAN's beside them where those were obtained. The program is the DFT code, a plane-wave PAW code, at 420 eV, with one mean-value k-point in each supercell. In every functional the cell is held at r²SCAN's lattice, and the host's sites and the distances between them are r²SCAN's. At each charge r²SCAN relaxed many starts in the small cell (sites, bonds made or broken, spins and random moves), and the best of those in the main cell. HSE06 then relaxed the best few at the charges that might be stable, with further starts where a carrier might settle on one atom. PBE0, whose gap is wider, relaxed HSE06's lowest states again. Charged cells have Kumagai and Oba's correction (Phys. Rev. B 89, 195205), by our own code, with the static permittivity. Band edges are the perfect crystal's in the same functional, a hybrid's from a coarse mesh plus r²SCAN's change to a fine one, and they aren't shifted to the measured gap. As a check of the size, r²SCAN's lowest structures were relaxed again in the large cell. There is no spin–orbit coupling, dispersion term or vibrational energy. Each run's spin is collinear and fixed. Open shells with no net spin were tried only on dangling bonds in a covalent crystal, or where some moments had turned over by themselves. Holes on separate anions were mostly tried only with parallel spins, so their net spin is undecided.", "known_error": "Against 60 measured levels of pairs, most of them in Si and none a deep one in an oxide, this method's HSE06 missed by 0.09 eV on average and by at most 0.42, so close levels or spins may be in the wrong order, and 14 of the 60 came out metastable or at or beyond a band's edge. Against 18 measured binding energies HSE06 missed by 0.21 eV on average and by at most 0.74, nearly always binding too strongly. Other functionals' values weren't checked against measurements. Levels in wide-gap oxides and nitrides are probably less sure, since they move with the share of exact exchange. The large cell moved about 95% of r²SCAN's levels and bindings by 0.09 eV or less, though it tends to move a layered host's further. Searching 61 defects again, with three times the random moves, found a lower state in HSE06 for 5 of them, by 0.2 to 0.5 eV, and at 7 of 183 stable charges.", "definitions": "The two parts are nearest neighbours of their kinds of site, and an interstitial lies beside its partner or on an atom beside it. A binding energy is the separate parts' energy less the pair's, so it's positive where they attract. At a fixed charge the parts share it in the cheapest way that their counted states allow, which may leave a hole (h⁺) or an electron (e⁻) to the crystal. At a given Fermi level each has its own stable charge, and electrons come and go at that level. A neutral defect is the lowest of its neutral state and its charged ones with their carriers given to the crystal, at the band's edge or self-trapped. Each charge has the lowest sites, shape and spin that were found for it, so a level may join states on unlike sites. Levels are thermodynamic. Stable charges, structures and unlabelled values are HSE06's. A level at or just beyond an edge is of a localised state, and may lie inside the real gap, above all where HSE06's is too narrow. Another functional's values are for the same charges, from its own valence band, and may lie outside its own gap. They're left out where no such state was obtained in it, or its lowest isn't counted. A state isn't counted if a carrier has over 30% of its weight spread on the far half of the atoms, so shallow, hydrogen-like levels are missing, and such a donor or acceptor shows as charged across the gap. Nor is one in which the host breaks down at an extreme charge, by joining its anions with more holes than the parts bring or by further atoms leaving their sites, though most that have a milder charge's shape do count, as do most pairs with v_O at +2. Such states weren't searched in full. A state's energy is its cell's less the perfect cell's, with its electrons exchanged at the valence band's top and no reservoir for its atoms. Its nearest atoms are in Å from its middle. An atom's moment is the spin in its share of the cell, which can be a neighbour's dangling bond's. A small v is a vacancy.", "notes_with_values_in_HSE06_unless_they_name_another_method": ["Some of these results are doubtful; see the notes after them."], "band_gap_eV": {"HSE06": 5.69, "PBE0": 6.45, "r2SCAN": 4.59}, "binding_energies": {"at_fixed_charge": [{"reaction": "Sn_Hf(0) + Y_Hf(+1) → Sn_Hf–Y_Hf(+1)", "doubt": "Undecided, since in HSE06 it would move by -0.9 eV with the rearranged states that aren't counted.", "binding_eV": {"HSE06": 0.24, "PBE0": 0.24}}, {"reaction": "Sn_Hf(0) + Y_Hf(0) → Sn_Hf–Y_Hf(0)", "binding_eV": {"HSE06": 0.25, "PBE0": 0.24}}, {"reaction": "Sn_Hf(0) + Y_Hf(-1) → Sn_Hf–Y_Hf(-1)", "binding_eV": {"HSE06": 0.09, "PBE0": 0.09, "r2SCAN": 0.07, "r2SCAN_in_the_large_cell": 0.07}}, {"reaction": "Sn_Hf(-2) + Y_Hf(-1) → Sn_Hf–Y_Hf(-3)", "binding_eV": {"HSE06": -0.36, "PBE0": -0.36, "r2SCAN": -0.35, "r2SCAN_in_the_large_cell": -0.35}}], "by_fermi_level_in_HSE06": [{"fermi_level": "the host's own trapped hole's", "reaction": "Sn_Hf(+1) + Y_Hf(+1) + e⁻ → Sn_Hf–Y_Hf(+1)", "doubt": "Undecided, since in HSE06 it would move by -0.9 eV with the rearranged states that aren't counted.", "binding_eV": {"HSE06": 0.18}}, {"fermi_level": "mid-gap", "reaction": "Sn_Hf(0) + Y_Hf(-1) → Sn_Hf–Y_Hf(-1)", "binding_eV": {"HSE06": 0.09}}, {"fermi_level": "the conduction band's bottom", "reaction": "Sn_Hf(-2) + Y_Hf(-1) → Sn_Hf–Y_Hf(-3)", "binding_eV": {"HSE06": -0.36}}], "between_neutral_defects_in_HSE06": {"binding_eV": {"HSE06": 0.25}, "with_their_carriers_in_the_crystal": []}, "further_apart_in_r2SCAN": {"charge": -1, "about": "Some pairings beyond nearest neighbours, on the nearest pair's kinds of site, each relaxed once at its spin, with no search. A negative energy means that it's bound more strongly.", "pairings": [{"sites_apart_Å": 4.54, "energy_above_the_nearest_pair_eV": {"r2SCAN": 0.07}}]}}, "stable_charges_in_HSE06": [1, 0, -1, -3], "charge_transition_levels": [{"transition": "(+1/0)", "above_valence_band_eV": {"HSE06": 0.24, "PBE0": 0.62}, "below_conduction_band_in_HSE06_eV": 5.44}, {"transition": "(0/-1)", "above_valence_band_eV": {"HSE06": 0.63, "PBE0": 1.01, "r2SCAN": 0.04, "r2SCAN_in_the_large_cell": 0.05}, "below_conduction_band_in_HSE06_eV": 5.06}, {"transition": "(-1/-3)", "above_valence_band_eV": {"HSE06": 4.76, "PBE0": 5.16, "r2SCAN": 4.03, "r2SCAN_in_the_large_cell": 4.03}, "below_conduction_band_in_HSE06_eV": 0.92}], "levels_of_metastable_charges_between": [{"transition": "(-1/-2)", "above_valence_band_eV": {"HSE06": 5.03, "r2SCAN": 4.26}, "below_conduction_band_in_HSE06_eV": 0.66}, {"transition": "(-2/-3)", "above_valence_band_eV": {"HSE06": 4.5, "r2SCAN": 3.79}, "below_conduction_band_in_HSE06_eV": 1.19}], "parts_alone": {"Sn_Hf": {"stable_charges_in_HSE06": [1, 0, -2], "charge_transition_levels": [{"transition": "(+1/0)", "above_valence_band_eV": {"HSE06": 0.16, "PBE0": 0.54}, "below_conduction_band_in_HSE06_eV": 5.53}, {"transition": "(0/-2)", "above_valence_band_eV": {"HSE06": 4.54, "PBE0": 4.94, "r2SCAN": 3.82, "r2SCAN_in_the_large_cell": 3.82}, "below_conduction_band_in_HSE06_eV": 1.15}], "levels_of_metastable_charges_between": [{"transition": "(0/-1)", "above_valence_band_eV": {"HSE06": 4.76, "PBE0": 5.17, "r2SCAN": 4.01, "r2SCAN_in_the_large_cell": 4.01}, "below_conduction_band_in_HSE06_eV": 0.92}, {"transition": "(-1/-2)", "above_valence_band_eV": {"HSE06": 4.31, "PBE0": 4.71, "r2SCAN": 3.62, "r2SCAN_in_the_large_cell": 3.63}, "below_conduction_band_in_HSE06_eV": 1.37}]}, "Y_Hf": {"stable_charges_in_HSE06": [1, 0, -1], "charge_transition_levels": [{"transition": "(+1/0)", "above_valence_band_eV": {"HSE06": 0.25, "PBE0": 0.63}, "below_conduction_band_in_HSE06_eV": 5.44}, {"transition": "(0/-1)", "above_valence_band_eV": {"HSE06": 0.47, "PBE0": 0.85}, "below_conduction_band_in_HSE06_eV": 5.22}]}}, "states": [{"method": "HSE06", "charge": 1, "stable_for_fermi_levels_eV": [0.0, 0.24], "net_spin_μB": 2, "structure": "One Y lies on a 7-fold site of Hf, with 7 O at 2.20 to 2.38 Å. One Sn lies on a 7-fold site of Hf, with 6 O at 2.00 to 2.13 Å. Those two atoms are 3.93 Å apart. Its largest moments, in μB, are 0.79 on O, 0.60 on O and 0.35 on O.", "energy_eV": {"HSE06": 21572.943}, "of_which_Kumagai_Oba_correction_eV": -0.065, "nearest_atoms": ["Y 1.44 1.31 -0.31", "Sn -1.44 -1.31 0.31", "O 0.33 -2.23 0.44", "O -0.67 0.27 -0.67", "O -0.66 -0.48 2.04", "O -2.14 -2.49 -1.24", "O -2.54 -2.72 1.36", "O -2.99 -0.07 1.07", "O 2.16 -0.13 1.19", "O 0.62 2.16 -2.19", "O 2.58 -0.19 -1.53", "O 0.11 2.93 0.51", "O 3.04 2.57 -1.32", "O 2.55 2.52 1.37", "O -2.68 0.07 -1.66"], "next_state_found": {"method": "HSE06", "higher_by_eV": {"HSE06": 0.07}, "net_spin_μB": 2, "structure": "One Y lies on a 7-fold site of Hf, with 7 O at 2.13 to 2.42 Å. One Sn lies on a 7-fold site of Hf, with 6 O at 2.00 to 2.13 Å. Those two atoms are 3.95 Å apart. Its largest moments, in μB, are 0.77 on O, 0.54 on O and 0.41 on O."}}, {"method": "HSE06", "charge": 0, "stable_for_fermi_levels_eV": [0.24, 0.63], "net_spin_μB": 1, "structure": "One Y lies on a 7-fold site of Hf, with 7 O at 2.14 to 2.39 Å. One Sn lies on a 7-fold site of Hf, with 6 O at 2.00 to 2.12 Å. Those two atoms are 3.95 Å apart. Its largest moments, in μB, are 0.59 on O and 0.36 on O.", "energy_eV": {"HSE06": 21573.185}, "of_which_Kumagai_Oba_correction_eV": 0, "nearest_atoms": ["Y 1.41 1.35 -0.29", "Sn -1.41 -1.35 0.29", "O 0.36 -2.27 0.43", "O -0.66 0.23 -0.70", "O -2.11 -2.54 -1.25", "O -0.63 -0.52 2.03", "O -2.50 -2.77 1.35", "O -2.97 -0.12 1.05", "O 0.24 2.98 0.46", "O 2.18 -0.15 1.18", "O 0.68 2.07 -2.28", "O 3.07 2.55 -1.34", "O 2.60 -0.21 -1.53", "O 2.63 2.48 1.37", "O -2.66 0.03 -1.67"], "next_state_found": {"method": "HSE06", "higher_by_eV": {"HSE06": 0.12}, "net_spin_μB": 1, "structure": "One Sn lies on a 7-fold site of Hf, with 6 O at 1.99 to 2.14 Å. One Y lies on a 7-fold site of Hf, with 7 O at 2.15 to 2.35 Å. Those two atoms are 3.86 Å apart. Its largest moments, in μB, are 0.80 on O."}}, {"method": "HSE06", "charge": -1, "stable_for_fermi_levels_eV": [0.63, 4.76], "net_spin_μB": 0, "structure": "One Sn lies on a 7-fold site of Hf, with 7 O at 1.98 to 2.56 Å. One Y lies on a 7-fold site of Hf, with 7 O at 2.16 to 2.36 Å. Those two atoms are 3.88 Å apart.", "energy_eV": {"HSE06": 21573.811}, "of_which_Kumagai_Oba_correction_eV": 0.247, "nearest_atoms": ["Sn -1.41 -1.31 0.25", "Y 1.41 1.31 -0.25", "O -0.44 0.20 -0.60", "O 0.31 -2.34 0.49", "O -2.10 -2.62 -1.21", "O -0.67 -0.58 2.09", "O -2.98 -0.15 1.11", "O -2.51 -2.79 1.37", "O 0.24 2.97 0.50", "O 2.17 -0.19 1.23", "O 0.65 2.03 -2.24", "O 3.08 2.52 -1.31", "O 2.61 -0.26 -1.49", "O 2.63 2.45 1.43", "O -2.73 -0.10 -1.59"], "next_state_found": {"method": "HSE06", "higher_by_eV": {"HSE06": 0.07}, "net_spin_μB": 0, "structure": "One Sn lies on a 7-fold site of Hf, with 7 O at 2.03 to 2.43 Å. One Y lies on a 7-fold site of Hf, with 7 O at 2.16 to 2.35 Å. Those two atoms are 3.45 Å apart."}}, {"method": "HSE06", "charge": -2, "stable_for_fermi_levels_eV": null, "net_spin_μB": 1, "structure": "One Sn lies on a 7-fold site of Hf, with 7 O at 2.03 to 2.56 Å. One Y lies on a 7-fold site of Hf, with 7 O at 2.14 to 2.35 Å. Those two atoms are 3.85 Å apart. Its largest moments, in μB, are 0.40 on Sn and 0.10 on O.", "energy_eV": {"HSE06": 21578.84}, "of_which_Kumagai_Oba_correction_eV": 0.65}, {"method": "HSE06", "charge": -3, "stable_for_fermi_levels_eV": [4.76, 5.69], "net_spin_μB": 0, "structure": "One Sn lies on a 7-fold site of Hf, with 7 O at 2.07 to 2.63 Å. One Y lies on a 7-fold site of Hf, with 7 O at 2.11 to 2.42 Å. Those two atoms are 3.82 Å apart.", "energy_eV": {"HSE06": 21583.336}, "of_which_Kumagai_Oba_correction_eV": 1.23, "nearest_atoms": ["Sn -1.38 1.31 0.22", "Y 1.38 -1.31 -0.22", "O 0.49 0.47 0.51", "O -0.36 3.04 -0.53", "O -0.51 -2.32 -0.54", "O 2.08 -2.81 1.26", "O -0.77 2.02 2.28", "O 0.58 -0.60 -2.24", "O 3.01 -0.09 -1.28", "O 2.52 -2.88 -1.47", "O 2.66 -0.19 1.51", "O -2.35 -0.31 -1.43", "O -2.81 -0.39 1.49", "O -3.31 2.61 1.36", "O -2.81 2.53 -1.62"], "next_state_found": {"method": "HSE06", "higher_by_eV": {"HSE06": 0.05}, "net_spin_μB": 0, "structure": "One Y lies on a 7-fold site of Hf, with 7 O at 2.19 to 2.37 Å. One Sn lies on a 7-fold site of Hf, with 7 O at 2.13 to 2.59 Å. Those two atoms are 3.57 Å apart."}}, {"method": "HSE06", "charge": -4, "stable_for_fermi_levels_eV": null, "net_spin_μB": 1, "structure": "One Y lies on a 7-fold site of Hf, with 7 O at 2.14 to 2.35 Å. One Sn lies on a 7-fold site of Hf, with 7 O at 2.11 to 2.65 Å. Those two atoms are 3.21 Å apart. No atom near it has a moment of 0.1 μB.", "energy_eV": {"HSE06": 21589.737}, "of_which_Kumagai_Oba_correction_eV": 1.941}, {"method": "HSE06", "charge": -5, "stable_for_fermi_levels_eV": null, "net_spin_μB": 0, "structure": "One Sn lies on a 7-fold site of Hf, with 7 O at 2.13 to 2.62 Å. One Y lies on a 7-fold site of Hf, with 7 O at 2.16 to 2.35 Å. Those two atoms are 3.90 Å apart.", "energy_eV": {"HSE06": 21595.891}, "of_which_Kumagai_Oba_correction_eV": 2.68}], "search": {"charges_tried": [-5, -4, -3, -2, -1, 0, 1, 2], "r2SCAN_relaxations_in_the_small_cell": 363, "r2SCAN_relaxations_in_the_main_cell": 37, "HSE06_relaxations": 28}, "host_crystal": {"lattice": "relaxed in r²SCAN", "primitive_cell_Å": ["5.1140 0.0000 -0.0063", "0.0000 5.1815 0.0000", "-0.8642 0.0000 5.2243"], "atoms_Å": ["Hf 0.8923 0.2168 1.5230", "Hf 3.3574 4.9648 3.6950", "Hf 3.7896 2.8075 1.0828", "Hf 0.4602 2.3740 4.1351", "O -0.1845 3.8465 2.7241", "O 4.4343 1.3350 2.4938", "O 4.0022 1.2557 5.1060", "O 0.2476 3.9258 0.1120", "O 1.6318 0.8613 3.4243", "O 2.6180 4.3202 1.7937", "O 2.1859 3.4521 4.4058", "O 2.0639 1.7294 0.8121"], "static_permittivity_in_r2SCAN_xx_yy_zz": [19.8, 18.3, 15.0], "supercells": {"small": {"atoms": 96, "nearest_image_Å": 10.6}, "main": {"atoms": 144, "nearest_image_Å": 12.4, "matrix": [[-1, 2, -1], [1, 2, 1], [2, -1, -1]], "k_point": [0.23, -0.23, -0.208]}, "large": {"atoms": 288, "nearest_image_Å": 15.9}}}, "notes_on_the_results": {"notes_with_values_in_HSE06_unless_they_name_another_method": ["Y_Hf(+1) has a state in which atoms of the host have joined or left their sites to take the further holes, which isn't counted. It would lie under the less positive charges for a Fermi level below 0.79 eV. The state that is given lies 0.87 eV above it.", "Y_Hf(+2) has a state in which atoms of the host have joined or left their sites to take the further holes, which isn't counted. It would lie under the less positive charges for a Fermi level below 0.56 eV.", "In HSE06 the host traps a hole by itself, 0.10 eV from the band's edge, so a further one that a defect holds no more than 0.05 eV deeper isn't counted."]}, "run_times": ["search of many r²SCAN relaxations, four at a time, in the small cell, 10 runs (96 atoms): 1,414 to 2,356 s each on 16 vCPUs (AMD EPYC).", "r²SCAN relaxation, in the main cell, 39 runs: 63 to 388 s each on 8 vCPUs (AMD EPYC).", "HSE06 band edges, in the primitive cell (12 atoms): 17 s on 32 vCPUs (AMD EPYC).", "r²SCAN band edges, in the primitive cell, 2 runs (12 atoms): 8 to 42 s each on 32 vCPUs (AMD EPYC).", "HSE06 relaxation, in the main cell, 29 runs: 7 to 34 s each on one H100.", "r²SCAN relaxation, in the large cell: 94 s on 32 vCPUs (AMD EPYC).", "r²SCAN relaxation, in the large cell, 3 runs: 7 to 12 s each on one H100.", "PBE0 relaxation, in the main cell, 6 runs: 6 to 18 s each on one H100.", "PBE0 band edges, in the primitive cell (12 atoms): 15 s on 32 vCPUs (AMD EPYC)."]}